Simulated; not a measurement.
{"formula": "Al2SiO5", "space_group": "P-1", "property": "vacancy", "of": {"defect": "Si vacancy", "site": ["Si", "2i", 0.2065, 0.7037, 0.065], "charge": 0}, "method": {"name": "r²SCAN supercell, relaxed in a fixed cell", "program": "dft", "known_error": "In 25 pure metals the vacancy's energy was 0.3 eV from the measured one on average and up to 1.1 eV off, and five vacancies other than O's in compounds with a gap were 0.2 to 1.1 eV too low; no alloy or metallic compound was checked, and of magnetic compounds only two oxides, whose O vacancies were 0.3 and 0.9 eV too high."}, "notes": ["It is in a supercell of 128 atoms that repeats every 9.9 Å.", "In the compound the chemical potential of Si is at most its element's, and wherever it is lower, the vacancy costs less by as much.", "Only the neutral defect was calculated, though in a crystal with a gap a charged one may cost less.", "An element's sites are numbered in the order in which the structure lists them.", "The remaining notes are on the crystal's structure and ground state.", "The gap in r²SCAN is typically 20 to 30% too narrow, by our tests."], "caution": "Some of these results are doubtful; see the notes after them.", "structure": {"cell": {"a": 5.572, "b": 7.126, "c": 7.851, "alpha": 74, "beta": 89.98, "gamma": 78.88}, "sites": [["Al", "2i", 0.042, 0.3246, 0.296], ["Al", "2i", 0.1405, 0.9004, 0.3864], ["Al", "2i", 0.3357, 0.1115, 0.083], ["Al", "2i", 0.4504, 0.7028, 0.6988], ["Si", "2i", 0.2065, 0.7037, 0.065], ["Si", "2i", 0.3106, 0.2912, 0.6684], ["O", "2i", 0.0344, 0.2911, 0.0533], ["O", "2i", 0.0711, 0.2823, 0.5547], ["O", "2i", 0.1392, 0.8785, 0.6307], ["O", "2i", 0.1669, 0.8914, 0.1524], ["O", "2i", 0.2558, 0.4983, 0.2309], ["O", "2i", 0.2555, 0.501, 0.7249], ["O", "2i", 0.3192, 0.1223, 0.3151], ["O", "2i", 0.3711, 0.1094, 0.8532], ["O", "2i", 0.4352, 0.7167, 0.9354], ["O", "2i", 0.4549, 0.7249, 0.4546]], "relaxed_in": "r²SCAN", "starting_structure": "a measured one from the Crystallography Open Database"}, "values": {"formation_energy_with_its_atom_put_in_its_element_eV": 14.44, "the_same_with_no_atom_moved_eV": 15.59, "element_as": "Si (space group Fd-3m)", "change_of_net_moment_muB": 2.0}, "ground_state": {"method": "r²SCAN", "program": "dft", "energy_above_hull_meV_per_atom": 0, "magnetic_order": "none"}, "notes_on_the_results": {"notes": ["Of the sites that DFT relaxed, the cheapest is Si1.", "Relaxing moves the nearest atoms: 4 O by between 1.06 Å inwards and 0.26 Å outwards. That counts only the distance from the site, and the whole move is up to 1.56 Å. The distances that shorten by 0.4 Å or more, to under 3.6 Å, are 1 O–O from 2.70 to 1.34 Å, 2 Al–O from 4.21 to 2.93 Å, 2 O–O from 2.64 to 2.19 Å, 1 Al–O from 4.31 to 3.31 Å, 1 O–Si from 5.04 to 3.55 Å, 2 O–O from 3.91 to 3.10 Å and 2 more, which may include new bonds.", "The crystal's gap in r²SCAN is 6.63 eV, and the vacancy leaves 8.0 electrons in it, about 0.8 eV above the valence band (from 0.5 to 1.2 eV in this cell), and 2.0 empty states in it, about 3.0 eV above the valence band.", "Many real oxides, nitrides and halides trap a hole on one or two anions beside a cation's vacancy, and a functional without exact exchange tends to spread it. So such a vacancy's empty levels may lie much deeper in the gap, and nothing here shows that it is a shallow acceptor.", "A learned potential (PET-OMat) gave DFT its first guesses. It also pushed the atoms around this vacancy to look for other minima, and the lowest that it reached in that way led DFT to a higher form. 12 further starting structures for DFT had a new bond or two between the vacancy's anions. Those gave no clearly lower form. Each guess in which two O had paired was also relaxed with spin on them from its first step. That gave the lowest form. Such a search can miss a still lower form. Also relaxed: Si1 from a pushed guess, 0.16 eV higher (its largest move is O's 1.57 Å, its shortest new contact is O–O at 1.43 Å and its highest filled level lies about 1.9 eV above the valence band); Si2 from a starting structure with spin from the first step on a guess's pair of O, 0.19 eV higher (its largest move is O's 1.43 Å, its shortest new contact is O–O at 1.33 Å and its highest filled level lies about 1.3 eV above the valence band); Si1 from a starting structure with bonded anions, 0.39 eV higher (its largest move is O's 1.55 Å, its shortest new contact is O–O at 1.42 Å and its highest filled level lies about 2.2 eV above the valence band); Si2 from a pushed guess, 0.40 eV higher; Si2 from a starting structure with bonded anions, 0.46 eV higher; Si1 from a starting structure with bonded anions, 0.48 eV higher; Si2 from a starting structure with bonded anions, 0.62 eV higher; Si2 from the undistorted crystal, 0.66 eV higher; Si1 from a starting structure with bonded anions, 0.94 eV higher; Si2 from a starting structure with bonded anions, 1.06 eV higher; Si1 from a starting structure with bonded anions, 1.14 eV higher; Si2 from a starting structure with bonded anions, 1.47 eV higher; and 5 more. Part of that comparison is only on the relaxation's coarser k-points."]}, "run_times": {"this_property": ["The learned potential PET-OMat, relaxations of a supercell with a vacancy (127 atoms, 2 defect positions): 2.0 min on 16 vCPUs (AMD EPYC).", "r²SCAN relaxation in a fixed cell, 22 runs (8 k-points): from 56 s (127 atoms, 6 steps) to 7.2 min (127 atoms, spin-polarised, 8 steps) on 16 vCPUs, summing to 47 min.", "r²SCAN single point, 38 runs: from 8 s (32 atoms, 32 k-points) to 6.4 min (127 atoms, 18 k-points, spin-polarised) on 16 vCPUs, summing to 45 min.", "r²SCAN single point, 5 runs (127 atoms, 8 k-points, spin-polarised): 3.1 to 5.4 min each on 4 vCPUs (Intel Xeon), summing to 23 min.", "Together these used 26 vCPU-hours.", "Its runs, timed or not, include those on the perfect crystal, but not any shared ones behind its element's energy."]}}